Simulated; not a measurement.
{"formula": "LaSnOS2", "space_group": "P4/nmm", "property": "orbital make-up of the electronic states", "method": {"name": "r²SCAN, with Löwdin's projections of the states", "program": "our DFT code", "known_error": "In our tests on 61 crystals, our DFT code and VASP agreed within 0.05 eV on a centre and 1 point on a share nine times in ten, but another choice of orbitals often changes a share by 10 to 60% of itself, and typically moves a centre by 0.1 eV, or by 0.3 for an early metal's d and 0.7 for a metal's p."}, "notes": ["Our DFT code projects the states on free atoms' orbitals, made orthogonal by Löwdin's method, and our own script averages over energy, so counts and shares are approximate.", "A shell's centre is the mean energy of the middle 80% of its filled states, over all its element's atoms, and its marks are the means around their 10% and 90% points. Its count includes its share of the bonds, so a formally empty shell has one too.", "What a shell has below the lowest energy that is counted, as in the 2s bands of N, O and F, is left out, so its count can be short.", "Energies are from the Fermi level, and states are counted down to −12 eV, or −17 for Sn 5s. A shell may have gaps between its marks, so its centre is a mean and needn't be a level. Weight in a distant band can pull a mark far out, and the centre too.", "Densities of states are of both spins, and are converged to about 5%, except beside narrow peaks and in dips. Those at the Fermi level are averaged over about 0.1 eV, so beside a steep edge they take in its tail.", "The rest of the states lies in shells that aren't named, such as most elements' outer s, or in no orbital, as between the atoms. Most metals' empty p shells aren't projected on, so their neighbours' counts and shares take in part of that weight.", "The d shell of La is wide enough to take in part of the neighbours' states, so its weight in the filled states and at the Fermi level can be too high.", "The f shell of La is empty in the free atom, so its count is mixed in from other states, and its weight in the filled states and at the Fermi level depends much on the projection.", "These states are calculated without spin–orbit coupling, which would split Sn 5p."], "values": {"filled_shells": {"La 5d": {"electrons_per_atom": 1.2, "centre_eV": -2.85, "lower_mark_eV": -3.7, "upper_mark_eV": -1.7}, "La 4f": {"electrons_per_atom": 0.2, "centre_eV": -1.96, "lower_mark_eV": -3.2, "upper_mark_eV": -1.1}, "Sn 5s": {"electrons_per_atom": 1.6, "centre_eV": -6.61, "lower_mark_eV": -11.7, "upper_mark_eV": -0.9}, "Sn 5p": {"electrons_per_atom": 1.4, "centre_eV": -3.59, "lower_mark_eV": -5.3, "upper_mark_eV": -1.4}, "O 2p": {"electrons_per_atom": 4.6, "centre_eV": -2.4, "lower_mark_eV": -3.4, "upper_mark_eV": -1.3}, "S 3p": {"electrons_per_atom": 4.6, "centre_eV": -2.59, "lower_mark_eV": -5.4, "upper_mark_eV": -1.0}}, "states_at_the_fermi_level_per_eV_per_atom": 0.22, "mean_states_per_eV_per_atom_in_ranges_from_the_fermi_level": {"−1.5 to 0 eV": 0.5, "−0.3 to 0 eV": 0.22, "0 to 0.3 eV": 0.26, "0 to 1.5 eV": 0.13}, "shares_at_the_fermi_level_percent": {"S 3p": 51, "Sn 5s": 25, "Sn 5p": 14, "O 2p": 3, "La 5d": 2, "La 4f": 1, "the rest": 5}, "states_at_the_fermi_level_per_eV_per_atom_of_its_element": {"La 5d": 0.016, "La 4f": 0.006, "Sn 5s": 0.27, "Sn 5p": 0.15, "O 2p": 0.028, "S 3p": 0.28}}, "structure": {"origin_choice": 2, "cell": {"a": 3.962, "c": 13.731}, "sites": [["La", "2c", 0.25, 0.25, 0.0935], ["Sn", "2c", 0.25, 0.25, 0.6215], ["O", "2a", 0.75, 0.25, 0], ["S", "2c", 0.25, 0.25, 0.3999], ["S", "2c", 0.25, 0.25, 0.7977]], "relaxed_in": "r²SCAN", "starting_structure": "a calculated one from the Alexandria database"}, "ground_state": {"method": "r²SCAN", "program": "our DFT code", "energy_above_hull_meV_per_atom": 81, "magnetic_order": "none"}, "notes_on_the_results": {"notes": ["Within 1.5 eV of the Fermi level the density of states, per eV and atom and averaged over about 0.1 eV, is highest (1.25) at −1.35 eV. Within 1.5 eV of the Fermi level it is lowest (0.008) at the upper end of that range."]}, "run_times": {"this_property": ["Our DFT code, r²SCAN single point with density of states (10 atoms, 243 k-points, 1,445-point k-mesh for the density of states): 15 s on 16 vCPUs (AMD EPYC)."]}}